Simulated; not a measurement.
{"material": "Cu₃Au(111) on BeO(11−20) (wurtzite structure)", "family": "metal films on oxides and halides", "design": {"metal": "Cu3Au(111)", "substrate": "BeO(11-20)"}, "interface": "Cu₃Au(111) on BeO(11−20) (wurtzite structure)", "metal_structure": "L1₂", "model": "A clean film on a clean face, at 0 K. It is strained to a common cell with at least six of its atoms to a layer, and never to a smaller one or a multiple of that, even where the two lattices match, so it usually meets the face at many different sites. The work of adhesion is the work to part them, or twice the metal's surface energy if that is less. The contact angle follows from it by the Young–Dupré equation.", "method": "r²SCAN+rVV10 with PAW at 450 eV, in the DFT code. The learned potential PET-MAD searched for the face's reconstruction and the film's placing, and DFT relaxed the lowest that it found, with the ceramic's lower half held and the film's outer layers rigid. There is no dipole correction. Each material's crystal and surface energy, and an insulator's band edges, were calculated once beforehand, and aren't among this design's timed runs.", "check_against_measurements": {"summary": "The work of adhesion was compared with published wetting, mostly read at second hand (Harding 1970, Ogino 1973, Li 1992, Gladkikh 2015, and others). Nearly all is of liquid drops, whose works were divided by 0.78, the median ratio of the liquids' measured tensions to the calculated surface energies. On 46 pairs, changes were 0.73 J/m² off, against 0.84 for predicting none, but changes of substrate alone were no better than predicting none, and Fe, Co and Ni on silica came out about 1 J/m² too low. So the least change is supported only for a change of metal. A single contact angle, fitted to all pairs, does better, at 0.60. Pairs that reacted in the laboratory were left out, though some are allowed here, such as Ti on MgO. The angle was not scored, and the height and the barrier are unchecked. Three pairs that were found later, on Y₂O₃ and BaTiO₃, were missed by 0.4 to 0.6 J/m², and leave those figures nearly as they are. Only 16 of the listed crystals were compared, so the rest are unchecked, as are films of Sb, Bi and compounds.", "properties": {"work of adhesion": {"bar": "missed, with an error in a change of 0.73 J/m² where at most 0.45 was allowed, and 73% of signs right where 80% were needed", "least_change_taken_as_resolved": "0.8 J/m²"}}, "failed": {"a work of adhesion's change between two substrates": "an error in a change of 0.68 J/m², against a bar of 0.45 and 0.60 for predicting no change"}}, "warnings": ["The film is perfectly ordered, and none of its elements is let gather at a face. Its contact angle is only formal."], "work_of_adhesion_J_per_m2": 0.57, "work_to_part_J_per_m2": 0.57, "work_to_part_before_sides_relax_J_per_m2": 0.7, "work_to_part_by_PET_MAD_J_per_m2": 0.34, "given_back_as_sides_relax_J_per_m2": {"film": 0.05, "ceramic": 0.08}, "contact_angle_degrees": 130, "metal_surface_energy_J_per_m2": 1.63, "ceramic_surface_energy_mean_of_both_faces_J_per_m2": 1.84, "first_layer_above_highest_ceramic_atom_angstrom": 2.4, "first_layer_to_nearest_ceramic_atom": {"Au–Be": {"least_angstrom": 2.6, "mean_angstrom": 2.84, "film_atoms": 5, "film_atoms_near_the_least": 4, "near_means_within_angstrom": 0.35}, "Au–O": {"least_angstrom": 2.55, "mean_angstrom": 2.82, "film_atoms": 5, "film_atoms_near_the_least": 3, "near_means_within_angstrom": 0.35}, "Cu–Be": {"least_angstrom": 2.69, "mean_angstrom": 2.86, "film_atoms": 15, "film_atoms_near_the_least": 13, "near_means_within_angstrom": 0.35}, "Cu–O": {"least_angstrom": 2.3, "mean_angstrom": 2.74, "film_atoms": 15, "film_atoms_near_the_least": 6, "near_means_within_angstrom": 0.35}}, "in_the_top_angstrom_of_a_cell_of_the_bare_face": "2 O and 2 Be", "area_angstrom2": 121.8, "film_principal_strains": [0.0225, -0.0038], "angle_as_laid_between_film_shortest_in_plane_bond_and_face_shortest_repeat_degrees": 0.0, "k_mesh": [3, 2, 1], "electron_barrier_with_HSE06_edges_eV": 5.2, "ceramic_HSE06_gap_on_its_mesh_eV": 9.63, "barrier_range_over_the_middle_atoms_eV": 0.29, "barrier_definition": "The bulk's HSE06 conduction edge, lined up on the electrostatic potential at the slab's middle atoms, less the slab's r²SCAN+rVV10 Fermi level. The range is the span of those atoms' line-ups. That span is between single sites of a thin, relaxed slab, and isn't the mean's error. In 173 test designs the innermost atoms alone moved the mean by at most about 0.25 eV.", "bulk_HSE06_and_r2SCAN_edges_seconds_on_16_CPUs": 11, "crystals": ["Cu₃Au is indexed in Pm-3m, with a = 3.716 Å, as DFT relaxed it. It started from the Crystallography Open Database's entry 9013496, which PET-MAD relaxed first."], "structure_relaxed_by_PET_MAD": {"cell_angstrom": [[-9.307, 0.0, 0.0], [4.653, -13.087, 0.0], [0.0, 0.0, 27.811]], "elements": ["Be", "Be", "Be", "Be", "Be", "Be", "O", "O", "O", "O", "O", "O", "Be", "Be", "Be", "Be", "Be", "Be", "O", "O", "O", "O", "O", "O", "Be", "Be", "Be", "Be", "Be", "Be", "Be", "Be", "Be", "Be", "Be", "Be", "O", "O", "O", "O", "O", "O", "O", "O", "O", "O", "O", "O", "Be", "Be", "Be", "Be", "Be", "Be", "O", "O", "O", "O", "O", "O", "Be", "Be", "Be", "Be", "Be", "Be", "O", "O", "O", "O", "O", "O", "Be", "Be", "Be", "Be", "Be", "Be", "Be", "Be", "Be", "Be", "Be", "Be", "O", "O", "O", "O", "O", "O", "O", "O", "O", "O", "O", "O", "Be", "Be", "Be", "Be", "Be", "Be", "Be", "Be", "Be", "Be", "Be", "Be", "O", "O", "O", "O", "O", "O", "O", "O", "O", "O", "O", "O", "Be", "Be", "Be", "Be", "Be", "Be", "O", "O", "O", "O", "O", "O", "Be", "Be", "Be", "Be", "Be", "Be", "O", "O", "O", "O", "O", "O", "Be", "Be", "Be", "Be", "Be", "Be", "Be", "Be", "Be", "Be", "Be", "Be", "O", "O", "O", "O", "O", "O", "O", "O", "O", "O", "O", "O", "Cu", "Cu", "Cu", "Cu", "Cu", "Cu", "Cu", "Cu", "Cu", "Cu", "Cu", "Cu", "Cu", "Cu", "Cu", "Au", "Au", "Au", "Au", "Au", "Cu", "Cu", "Cu", "Cu", "Cu", "Cu", "Cu", "Cu", "Cu", "Cu", "Cu", "Cu", "Cu", "Cu", "Cu", "Au", "Au", "Au", "Au", "Au", "Cu", "Cu", "Cu", "Cu", "Cu", "Cu", "Cu", "Cu", "Cu", "Cu", "Cu", "Cu", "Cu", "Cu", "Cu", "Au", "Au", "Au", "Au", "Au", "Cu", "Cu", "Cu", "Cu", "Cu", "Cu", "Cu", "Cu", "Cu", "Cu", "Cu", "Cu", "Cu", "Cu", "Cu", "Au", "Au", "Au", "Au", "Au"], "positions_angstrom": [[-1.718, -6.655, 5.68], [-6.371, -6.655, 5.68], [-1.718, -2.292, 5.68], [-6.371, -2.292, 5.68], [2.936, -11.017, 5.68], [-1.718, -11.017, 5.68], [-1.571, -8.158, 5.5], [-6.225, -8.158, 5.5], [-1.571, -3.795, 5.5], [-6.225, -3.795, 5.5], [3.082, -12.52, 5.5], [-1.571, -12.52, 5.5], [-2.934, -4.474, 5.682], [-7.588, -4.474, 5.682], [-2.934, -0.111, 5.682], [-7.588, -0.111, 5.682], [1.72, -8.836, 5.682], [-2.934, -8.836, 5.682], [-3.082, -5.976, 5.502], [1.572, -5.976, 5.502], [-3.082, -1.614, 5.502], [-7.736, -1.614, 5.502], [1.572, -10.339, 5.502], [-3.082, -10.339, 5.502], [-0.76, -4.362, 6.768], [-5.413, -4.362, 6.768], [-0.76, -0.0, 6.768], [-5.413, -0.0, 6.768], [-5.413, -8.725, 6.768], [-0.76, -8.725, 6.768], [-3.893, -6.544, 6.768], [0.76, -6.544, 6.768], [-3.893, -2.181, 6.768], [0.76, -2.181, 6.768], [0.76, -10.906, 6.768], [-3.893, -10.906, 6.768], [-0.779, -6.011, 6.8], [-5.433, -6.011, 6.8], [-0.779, -1.648, 6.8], [-5.433, -1.648, 6.8], [-5.433, -10.373, 6.8], [-0.779, -10.373, 6.8], [-3.874, -8.192, 6.801], [0.78, -8.192, 6.801], [-3.874, -3.83, 6.801], [0.78, -3.83, 6.801], [0.78, -12.554, 6.801], [-3.874, -12.554, 6.801], [-1.554, -6.552, 8.177], [-6.208, -6.552, 8.177], [-1.554, -2.189, 8.177], [-6.208, -2.189, 8.177], [3.099, -10.914, 8.177], [-1.554, -10.914, 8.177], [-1.545, -8.197, 8.163], [-6.198, -8.197, 8.163], [-1.545, -3.835, 8.163], [-6.198, -3.835, 8.163], [3.109, -12.56, 8.163], [-1.545, -12.56, 8.163], [-3.098, -4.371, 8.178], [-7.752, -4.371, 8.178], [-3.098, -0.008, 8.178], [-7.752, -0.008, 8.178], [1.555, -8.733, 8.178], [-3.098, -8.733, 8.178], [-3.108, -6.016, 8.164], [1.545, -6.016, 8.164], [-3.108, -1.654, 8.164], [-7.762, -1.654, 8.164], [1.545, -10.379, 8.164], [-3.108, -10.379, 8.164], [-0.776, -4.368, 9.509], [-5.429, -4.368, 9.509], [-0.776, -0.005, 9.509], [-5.429, -0.005, 9.509], [-5.429, -8.73, 9.509], [-0.776, -8.73, 9.509], [-3.878, -6.549, 9.509], [0.776, -6.549, 9.509], [-3.878, -2.186, 9.509], [0.776, -2.186, 9.509], [0.776, -10.911, 9.509], [-3.878, -10.911, 9.509], [-0.776, -6.015, 9.509], [-5.429, -6.015, 9.509], [-0.776, -1.653, 9.509], [-5.429, -1.653, 9.509], [-5.429, -10.378, 9.509], [-0.776, -10.378, 9.509], [-3.878, -8.196, 9.509], [0.776, -8.196, 9.509], [-3.878, -3.834, 9.509], [0.776, -3.834, 9.509], [0.776, -12.559, 9.509], [-3.878, -12.559, 9.509], [-3.096, -4.371, 10.828], [-7.751, -4.372, 10.833], [-3.099, -0.01, 10.822], [-7.755, -0.009, 10.84], [1.555, -8.736, 10.823], [-3.1, -8.733, 10.835], [-1.554, -6.55, 10.829], [-6.206, -6.551, 10.828], [-1.552, -2.188, 10.826], [-6.21, -2.19, 10.825], [3.099, -10.915, 10.823], [-1.561, -10.916, 10.822], [-3.103, -6.012, 10.864], [1.551, -6.013, 10.857], [-3.103, -1.652, 10.854], [-7.759, -1.655, 10.874], [1.548, -10.375, 10.85], [-3.109, -10.376, 10.875], [-1.55, -8.192, 10.873], [-6.199, -8.194, 10.878], [-1.544, -3.831, 10.879], [-6.198, -3.834, 10.876], [3.106, -12.556, 10.871], [-1.553, -12.556, 10.863], [-3.882, -6.539, 12.226], [0.77, -6.546, 12.214], [-3.893, -2.18, 12.204], [0.766, -2.188, 12.23], [0.751, -10.912, 12.195], [-3.894, -10.911, 12.233], [-3.878, -8.18, 12.237], [0.77, -8.183, 12.215], [-3.878, -3.819, 12.224], [0.781, -3.826, 12.237], [0.762, -12.546, 12.208], [-3.879, -12.55, 12.242], [-0.75, -4.364, 12.238], [-5.409, -4.367, 12.235], [-0.758, 0.004, 12.235], [-5.426, 0.004, 12.224], [-5.407, -8.734, 12.232], [-0.763, -8.73, 12.224], [-0.766, -6.004, 12.23], [-5.416, -6.01, 12.232], [-0.763, -1.638, 12.224], [-5.43, -1.639, 12.218], [-5.42, -10.368, 12.222], [-0.783, -10.365, 12.215], [-2.964, -4.432, 13.363], [-7.626, -4.454, 13.399], [-2.969, -0.078, 13.336], [-7.646, -0.076, 13.434], [1.672, -8.816, 13.347], [-2.991, -8.781, 13.415], [-1.671, -6.63, 13.371], [-6.326, -6.648, 13.363], [-1.677, -2.244, 13.361], [-6.334, -2.26, 13.352], [2.963, -10.991, 13.346], [-1.693, -10.988, 13.349], [-3.056, -5.953, 13.505], [1.6, -5.989, 13.481], [-3.07, -1.598, 13.461], [-7.734, -1.63, 13.544], [1.575, -10.335, 13.445], [-3.085, -10.319, 13.543], [-1.562, -8.165, 13.54], [-6.23, -8.18, 13.554], [-1.571, -3.77, 13.546], [-6.218, -3.78, 13.541], [3.064, -12.507, 13.527], [-1.58, -12.506, 13.515], [-15.272, -3.621, 15.762], [-5.931, -14.118, 15.984], [-5.984, -8.771, 15.741], [-10.576, -6.234, 16.045], [-10.59, -11.49, 15.952], [-5.924, -6.113, 16.052], [-10.636, -3.579, 15.753], [-5.943, -11.354, 15.967], [-10.606, -8.723, 15.766], [-10.588, -13.985, 15.966], [-13.04, -4.906, 15.96], [-8.345, -2.226, 15.73], [-12.997, -10.132, 15.721], [-8.386, -7.462, 15.972], [-8.397, -12.727, 16.05], [-8.331, -4.851, 15.911], [-12.992, -2.267, 15.878], [-8.34, -10.102, 15.892], [-12.981, -7.507, 15.882], [-3.678, -12.719, 15.929], [-9.16, -3.51, 17.945], [-9.116, -14.069, 18.064], [-9.148, -8.796, 17.995], [-13.743, -6.221, 18.081], [-4.452, -11.405, 18.043], [-9.096, -6.155, 18.087], [-13.804, -3.578, 17.98], [-9.117, -11.389, 18.064], [-4.498, -8.853, 17.936], [-4.448, -14.041, 18.046], [-6.803, -4.867, 18.048], [-11.454, -2.265, 18.012], [-6.79, -10.104, 18.004], [-11.458, -7.503, 18.036], [-11.448, -12.728, 18.059], [-11.446, -4.855, 18.031], [-6.816, -2.278, 17.974], [-11.467, -10.094, 17.964], [-6.788, -7.514, 18.03], [-6.774, -12.728, 18.052], [-7.593, -6.186, 20.166], [-12.247, -3.568, 20.166], [-7.593, -11.42, 20.166], [-12.247, -8.803, 20.166], [-2.94, -14.038, 20.166], [-7.593, -3.568, 20.166], [-7.593, -14.038, 20.166], [-7.593, -8.803, 20.166], [-12.247, -6.186, 20.166], [-12.247, -11.42, 20.166], [-9.92, -4.877, 20.166], [-14.574, -2.259, 20.166], [-9.92, -10.112, 20.166], [-5.266, -7.494, 20.166], [-5.266, -12.729, 20.166], [-14.573, -4.877, 20.166], [-9.92, -2.259, 20.166], [-5.266, -10.112, 20.166], [-9.92, -7.494, 20.166], [-9.92, -12.729, 20.166], [-15.349, -3.568, 22.311], [-6.042, -14.038, 22.311], [-6.042, -8.803, 22.311], [-10.696, -6.186, 22.311], [-10.696, -11.42, 22.311], [-6.042, -6.186, 22.311], [-10.696, -3.568, 22.311], [-6.042, -11.42, 22.311], [-10.696, -8.803, 22.311], [-10.696, -14.038, 22.311], [-13.022, -4.877, 22.311], [-8.369, -2.259, 22.311], [-13.022, -10.112, 22.311], [-8.369, -7.494, 22.311], [-8.369, -12.729, 22.311], [-8.369, -4.877, 22.311], [-13.022, -2.259, 22.311], [-8.369, -10.112, 22.311], [-13.022, -7.494, 22.311], [-3.715, -12.729, 22.311]]}, "structure_relaxed_by_DFT": {"cell_angstrom": [[-9.307, 0.0, 0.0], [4.653, -13.087, 0.0], [0.0, 0.0, 27.811]], "elements": ["Be", "Be", "Be", "Be", "Be", "Be", "O", "O", "O", "O", "O", "O", "Be", "Be", "Be", "Be", "Be", "Be", "O", "O", "O", "O", "O", "O", "Be", "Be", "Be", "Be", "Be", "Be", "Be", "Be", "Be", "Be", "Be", "Be", "O", "O", "O", "O", "O", "O", "O", "O", "O", "O", "O", "O", "Be", "Be", "Be", "Be", "Be", "Be", "O", "O", "O", "O", "O", "O", "Be", "Be", "Be", "Be", "Be", "Be", "O", "O", "O", "O", "O", "O", "Be", "Be", "Be", "Be", "Be", "Be", "Be", "Be", "Be", "Be", "Be", "Be", "O", "O", "O", "O", "O", "O", "O", "O", "O", "O", "O", "O", "Be", "Be", "Be", "Be", "Be", "Be", "Be", "Be", "Be", "Be", "Be", "Be", "O", "O", "O", "O", "O", "O", "O", "O", "O", "O", "O", "O", "Be", "Be", "Be", "Be", "Be", "Be", "O", "O", "O", "O", "O", "O", "Be", "Be", "Be", "Be", "Be", "Be", "O", "O", "O", "O", "O", "O", "Be", "Be", "Be", "Be", "Be", "Be", "Be", "Be", "Be", "Be", "Be", "Be", "O", "O", "O", "O", "O", "O", "O", "O", "O", "O", "O", "O", "Cu", "Cu", "Cu", "Cu", "Cu", "Cu", "Cu", "Cu", "Cu", "Cu", "Cu", "Cu", "Cu", "Cu", "Cu", "Au", "Au", "Au", "Au", "Au", "Cu", "Cu", "Cu", "Cu", "Cu", "Cu", "Cu", "Cu", "Cu", "Cu", "Cu", "Cu", "Cu", "Cu", "Cu", "Au", "Au", "Au", "Au", "Au", "Cu", "Cu", "Cu", "Cu", "Cu", "Cu", "Cu", "Cu", "Cu", "Cu", "Cu", "Cu", "Cu", "Cu", "Cu", "Au", "Au", "Au", "Au", "Au", "Cu", "Cu", "Cu", "Cu", "Cu", "Cu", "Cu", "Cu", "Cu", "Cu", "Cu", "Cu", "Cu", "Cu", "Cu", "Au", "Au", "Au", "Au", "Au"], "positions_angstrom": [[-1.718, -6.655, 5.68], [-6.371, -6.655, 5.68], [-1.718, -2.292, 5.68], [-6.371, -2.292, 5.68], [2.936, -11.017, 5.68], [-1.718, -11.017, 5.68], [-1.571, -8.158, 5.5], [-6.225, -8.158, 5.5], [-1.571, -3.795, 5.5], [-6.225, -3.795, 5.5], [3.082, -12.52, 5.5], [-1.571, -12.52, 5.5], [-2.934, -4.474, 5.682], [-7.588, -4.474, 5.682], [-2.934, -0.111, 5.682], [-7.588, -0.111, 5.682], [1.72, -8.836, 5.682], [-2.934, -8.836, 5.682], [-3.082, -5.976, 5.502], [1.572, -5.976, 5.502], [-3.082, -1.614, 5.502], [-7.736, -1.614, 5.502], [1.572, -10.339, 5.502], [-3.082, -10.339, 5.502], [-0.76, -4.362, 6.768], [-5.413, -4.362, 6.768], [-0.76, 0.0, 6.768], [-5.413, 0.0, 6.768], [-5.413, -8.725, 6.768], [-0.76, -8.725, 6.768], [-3.893, -6.544, 6.768], [0.76, -6.544, 6.768], [-3.893, -2.181, 6.768], [0.76, -2.181, 6.768], [0.76, -10.906, 6.768], [-3.893, -10.906, 6.768], [-0.779, -6.011, 6.8], [-5.433, -6.011, 6.8], [-0.779, -1.648, 6.8], [-5.433, -1.648, 6.8], [-5.433, -10.373, 6.8], [-0.779, -10.373, 6.8], [-3.874, -8.192, 6.801], [0.78, -8.192, 6.801], [-3.874, -3.83, 6.801], [0.78, -3.83, 6.801], [0.78, -12.554, 6.801], [-3.874, -12.554, 6.801], [-1.554, -6.552, 8.177], [-6.208, -6.552, 8.177], [-1.554, -2.189, 8.177], [-6.208, -2.189, 8.177], [3.099, -10.914, 8.177], [-1.554, -10.914, 8.177], [-1.545, -8.197, 8.163], [-6.198, -8.197, 8.163], [-1.545, -3.835, 8.163], [-6.198, -3.835, 8.163], [3.109, -12.56, 8.163], [-1.545, -12.56, 8.163], [-3.098, -4.371, 8.178], [-7.752, -4.371, 8.178], [-3.098, -0.008, 8.178], [-7.752, -0.008, 8.178], [1.555, -8.733, 8.178], [-3.098, -8.733, 8.178], [-3.108, -6.016, 8.164], [1.545, -6.016, 8.164], [-3.108, -1.654, 8.164], [-7.762, -1.654, 8.164], [1.545, -10.379, 8.164], [-3.108, -10.379, 8.164], [-0.776, -4.368, 9.509], [-5.429, -4.368, 9.509], [-0.776, -0.005, 9.509], [-5.429, -0.005, 9.509], [-5.429, -8.73, 9.509], [-0.776, -8.73, 9.509], [-3.878, -6.549, 9.509], [0.776, -6.549, 9.509], [-3.878, -2.186, 9.509], [0.776, -2.186, 9.509], [0.776, -10.911, 9.509], [-3.878, -10.911, 9.509], [-0.776, -6.015, 9.509], [-5.429, -6.015, 9.509], [-0.776, -1.653, 9.509], [-5.429, -1.653, 9.509], [-5.429, -10.378, 9.509], [-0.776, -10.378, 9.509], [-3.878, -8.196, 9.509], [0.776, -8.196, 9.509], [-3.878, -3.834, 9.509], [0.776, -3.834, 9.509], [0.776, -12.559, 9.509], [-3.878, -12.559, 9.509], [-3.096, -4.37, 10.841], [-7.752, -4.37, 10.852], [-3.098, -0.008, 10.834], [-7.757, -0.006, 10.858], [1.555, -8.733, 10.838], [-3.101, -8.732, 10.852], [-1.552, -6.548, 10.842], [-6.205, -6.55, 10.842], [-1.549, -2.187, 10.844], [-6.211, -2.189, 10.84], [3.102, -10.915, 10.84], [-1.561, -10.915, 10.836], [-3.103, -6.016, 10.846], [1.551, -6.017, 10.842], [-3.103, -1.655, 10.84], [-7.761, -1.656, 10.858], [1.549, -10.379, 10.838], [-3.109, -10.38, 10.861], [-1.549, -8.196, 10.854], [-6.198, -8.199, 10.86], [-1.543, -3.836, 10.864], [-6.199, -3.838, 10.861], [3.108, -12.561, 10.854], [-1.553, -12.56, 10.846], [-3.878, -6.544, 12.233], [0.773, -6.549, 12.221], [-3.891, -2.185, 12.21], [0.77, -2.189, 12.242], [0.753, -10.915, 12.203], [-3.89, -10.913, 12.25], [-3.877, -8.189, 12.228], [0.77, -8.193, 12.205], [-3.878, -3.827, 12.212], [0.781, -3.834, 12.232], [0.762, -12.554, 12.196], [-3.878, -12.557, 12.239], [-0.752, -4.365, 12.251], [-5.412, -4.371, 12.245], [-0.759, 0.001, 12.248], [-5.429, -0.001, 12.229], [-5.411, -8.736, 12.242], [-0.766, -8.732, 12.229], [-0.763, -6.011, 12.217], [-5.413, -6.017, 12.218], [-0.763, -1.647, 12.218], [-5.428, -1.649, 12.208], [-5.419, -10.376, 12.214], [-0.781, -10.373, 12.204], [-2.972, -4.438, 13.377], [-7.636, -4.458, 13.434], [-2.982, -0.082, 13.348], [-7.653, -0.08, 13.472], [1.663, -8.815, 13.37], [-2.997, -8.784, 13.438], [-1.661, -6.638, 13.379], [-6.315, -6.652, 13.372], [-1.666, -2.25, 13.386], [-6.323, -2.268, 13.367], [2.976, -10.995, 13.37], [-1.685, -10.996, 13.359], [-3.045, -5.961, 13.471], [1.61, -5.997, 13.453], [-3.067, -1.605, 13.441], [-7.721, -1.636, 13.515], [1.581, -10.34, 13.428], [-3.076, -10.324, 13.523], [-1.565, -8.171, 13.506], [-6.235, -8.184, 13.52], [-1.576, -3.781, 13.522], [-6.219, -3.791, 13.518], [3.055, -12.517, 13.497], [-1.58, -12.514, 13.484], [-15.279, -3.626, 15.804], [-5.948, -14.103, 16.003], [-5.982, -8.8, 15.809], [-10.595, -6.235, 16.072], [-10.595, -11.499, 16.005], [-5.941, -6.125, 16.068], [-10.641, -3.568, 15.802], [-5.948, -11.367, 16.005], [-10.614, -8.734, 15.826], [-10.602, -13.99, 15.995], [-13.057, -4.904, 16.003], [-8.373, -2.232, 15.786], [-13.027, -10.137, 15.772], [-8.397, -7.471, 16.002], [-8.401, -12.734, 16.075], [-8.343, -4.852, 15.926], [-13.004, -2.271, 15.882], [-8.349, -10.108, 15.888], [-12.988, -7.517, 15.895], [-3.68, -12.726, 15.94], [-9.155, -3.522, 17.991], [-9.119, -14.068, 18.077], [-9.145, -8.801, 18.019], [-13.752, -6.216, 18.091], [-4.456, -11.409, 18.061], [-9.101, -6.158, 18.097], [-13.803, -3.571, 18.013], [-9.114, -11.388, 18.078], [-4.494, -8.843, 17.984], [-4.456, -14.04, 18.063], [-6.803, -4.87, 18.058], [-11.455, -2.268, 18.02], [-6.795, -10.104, 18.018], [-11.463, -7.502, 18.055], [-11.457, -12.732, 18.076], [-11.452, -4.858, 18.049], [-6.818, -2.28, 17.998], [-11.47, -10.097, 17.992], [-6.795, -7.512, 18.05], [-6.784, -12.731, 18.068], [-7.606, -6.179, 20.161], [-12.259, -3.562, 20.161], [-7.606, -11.414, 20.161], [-12.259, -8.796, 20.161], [-2.952, -14.031, 20.161], [-7.606, -3.561, 20.161], [-7.606, -14.031, 20.161], [-7.606, -8.796, 20.161], [-12.259, -6.179, 20.161], [-12.259, -11.414, 20.161], [-9.933, -4.87, 20.161], [-14.586, -2.253, 20.161], [-9.933, -10.105, 20.161], [-5.279, -7.488, 20.161], [-5.279, -12.722, 20.161], [-14.586, -4.87, 20.161], [-9.933, -2.253, 20.161], [-5.279, -10.105, 20.161], [-9.933, -7.488, 20.161], [-9.933, -12.722, 20.161], [-15.362, -3.562, 22.307], [-6.055, -14.031, 22.307], [-6.055, -8.796, 22.307], [-10.708, -6.179, 22.307], [-10.708, -11.414, 22.307], [-6.055, -6.179, 22.307], [-10.708, -3.561, 22.307], [-6.055, -11.414, 22.307], [-10.708, -8.796, 22.307], [-10.708, -14.031, 22.307], [-13.035, -4.87, 22.307], [-8.381, -2.253, 22.307], [-13.035, -10.105, 22.307], [-8.381, -7.488, 22.307], [-8.381, -12.722, 22.307], [-8.381, -4.87, 22.307], [-13.035, -2.253, 22.307], [-8.381, -10.105, 22.307], [-13.035, -7.488, 22.307], [-3.728, -12.722, 22.307]]}, "run_times": ["search of a film's placings with PET-MAD (248 atoms): 255 s on 16 vCPUs (AMD EPYC).", "r²SCAN+rVV10 relaxation of a slab, 5 runs (80 to 248 atoms): 66 to 701 s each on 16 vCPUs (AMD EPYC, Intel Xeon).", "r²SCAN+rVV10 levels of a slab (248 atoms): 208 s on 16 vCPUs (Intel Xeon)."]}